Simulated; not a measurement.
{"what": "Modifying a surface, as before an etch: added Br, on bare Mo(211)", "coverage": "2 Br atoms in the cell, which is 2.1 per nm², or 1/4 for each (1×1) cell of the unreconstructed face", "series": "The coverage changes, through 1, 2, 4, 6, 8, 12 and 16 in the cell.", "method": "Plane-wave PAW DFT in our DFT code, with a smooth cutoff centred on 570 eV, a shifted 3×4 mesh, a dipole correction, and Gaussian smearing of 0.2 eV, extrapolated to zero. Slabs and gases were relaxed in r²SCAN+rVV10. RPBE and rev-vdW-DF2 are single points on the r²SCAN+rVV10 structures and lattice, and of those only rev-vdW-DF2 has dispersion. The cell keeps the untreated lattice, so a modified layer can be strained. Energies have no zero-point, thermal or spin–orbit terms, and none is a barrier. Each slab's energy had a search for lower electronic states, spin-polarised ones included. Each gas is the lowest of a few shapes, in each functional's own lowest spin, which needn't be the measured ground state.", "starting_surface": "Mo₆₄, over 96.8 Å². The slab was cut from the bulk crystal, with 8 atomic layers. The lowest 3 are held at the bulk's places.", "search": "Basin hopping with short anneals, on the learned potentials PET-MAD-XS and PET-MAD-S (1.6), which have no spin, tried 5,436 structures, with the added atoms on the surface, in its bonds and beneath it. The lowest structures with other added elements were also tried here, first on a learned potential. The surface's own atoms could move, but none was added or lost. A structure didn't count if a molecule had come off, if two like added atoms had bonded, if one lay among the held atoms, or if it stood over 6 Å above the starting top. DFT calculated 8 of them and relaxed 5, with PET-MAD-S choosing the optimiser's steps. 3 others went uncalculated, for want of time. The lowest in this cell needn't be the real surface's form, nor one that it can reach.", "known_errors": "This kind's check against measurements passed for structures, and missed for energies and levels. In r²SCAN+rVV10, 25 bond lengths of adatoms on metals, Si and Ge were off by a mean 1.3% (0.03 Å), and the commonest site was right in all 30 layers, though for I on Ni(100) the lowest structure was a rebuilt one, and not the measured overlayer. It overbound H, O, Cl and I on metals by a mean 12% of the bond to the free atom (0.41 eV in 14 cases, against a mark of 8%), and by 28% in the four with a halogen. On those 14, rev-vdW-DF2 erred by 12% and RPBE by 5%. They take the lowest calculated coverage, which can be below the measured one. In r²SCAN+rVV10, eight changes of a work function, ionisation energy or electron affinity were off by a mean 38% (0.51 eV, against a mark of 25%), and 11 of 12 measured signs were right. The largest error was 87% (2.6 eV), for O on diamond, where the search found a rebuilt layer that the real surface needn't have. Against nine measured enthalpies of reactions among main-group gases, the bare electronic energies were off by a mean 2% (0.16 eV) in r²SCAN+rVV10, 8% in RPBE, 5% in rev-vdW-DF2 and 2% in HSE06. Against four of tungsten's fluorides, which also lack spin–orbit coupling, r²SCAN+rVV10 overbound by a mean 7% (0.9 eV). Removal energies haven't been checked against measurements, and aren't etch rates. They can jump by several eV between coverages, with how well the hole heals. Of about 1,600 whose remaining atoms another calculation also reached, a fifth were over 10% lower with the rest in its lowest known form. RPBE's removal energies can be far below the others'. In one test each on Si, TiN and HfO₂, relaxing the slabs in RPBE at its own volume raised them by 1, 5 and 19% (up to 0.65 eV), which closed under a fifth of that difference. A second search, twice as hard and from another seed, ended over 0.05 eV a cell above or below the first in 3 of 78 plain overlayers, and in 33 of 76 rebuilt layers. Those 33 differed by a median 3% of the mean reaction energy (0.04 eV), and four by over 10%. On the same structures and one k-point, VASP differed from our DFT code by a mean 0.7% in both 173 reaction energies (0.01 eV) and 100 removal energies (0.03 eV).", "doubts": ["Some of these results are doubtful; see the notes after them."], "lowest_structure_in_r²SCAN+rVV10": "The added atoms lie on the surface, and break none of its back bonds.", "reaction_energies_eV (negative is downhill)": [{"reaction": "1/2 Br₂(g) → Br(surface)", "mean_from_the_starting_surface": {"r²SCAN+rVV10": -3.32, "RPBE": -2.7, "rev-vdW-DF2": -3.05}, "methods_on_its_sign": "they agree", "mean_from_1_to_2_in_the_cell": {"r²SCAN+rVV10": -3.38, "RPBE": -2.75, "rev-vdW-DF2": -3.1}}, {"reaction": "Br(g) → Br(surface)", "mean_from_the_starting_surface": {"r²SCAN+rVV10": -4.49, "RPBE": -3.82, "rev-vdW-DF2": -4.29}, "methods_on_its_sign": "they agree"}, {"reaction": "HBr(g) → Br(surface) + 1/2 H₂(g)", "mean_from_the_starting_surface": {"r²SCAN+rVV10": -2.79, "RPBE": -2.23, "rev-vdW-DF2": -2.61}, "methods_on_its_sign": "they agree"}], "taking_off_an_atom": {"about": "The energy to take one atom of the surface into the gas, alone or with ligands from within 5 Å. PET-MAD-S ranked up to 12 unlike atoms that have enough within that reach, mostly with only their own and the nearest others, and DFT relaxed what the easiest of those left behind. That had no further search, so each value is an upper bound on its reaction's energy in this cell. A lone atom was taken from a modified site. Bonds and moves are net changes, since a like atom can drop into the hole. Only these products were tried.", "from_this_surface": [{"leaves_as": "Mo(g)", "its_unpaired_electrons_in_r²SCAN+rVV10": 6, "energy_eV": {"r²SCAN+rVV10": 7.15, "RPBE": 6.73, "rev-vdW-DF2": 7.81}, "methods_on_the_sign": "they agree", "bonds_cut": {"Mo–Mo": 5, "Mo–Br": 1}, "net_bonds_gained_by_the_rest": {"Mo–Br": 1}, "atoms_tried": 2, "largest_move_of_the_rest_Å": 1.36, "doubts": ["Some of these results are doubtful; see the notes after them."], "with_the_rest_in_its_lowest_known_form": {"about": "Another calculation reached a lower structure of the remaining atoms, by taking MoBr₄ off the surface with added Br (6 in the cell). Getting there from this one may take several hops, which weren't calculated.", "energy_eV": {"r²SCAN+rVV10": 6.96, "RPBE": 6.42, "rev-vdW-DF2": 7.63}, "doubts": ["Some of these results are doubtful; see the notes after them."], "notes_on_the_results": {"doubts": ["It's magnetic in r²SCAN+rVV10 (1.1 μB over all atoms) but hardly or not at all in RPBE, so that may be r²SCAN's known excess of magnetism."]}}, "notes_on_the_results": {"doubts": ["It's magnetic in r²SCAN+rVV10 (1.2 μB over all atoms) but hardly or not at all in RPBE, so that may be r²SCAN's known excess of magnetism."]}}], "from_the_starting_surface": [{"leaves_as": "Mo(g)", "its_unpaired_electrons_in_r²SCAN+rVV10": 6, "energy_eV": {"r²SCAN+rVV10": 7.0, "RPBE": 6.47, "rev-vdW-DF2": 7.65}, "methods_on_the_sign": "they agree", "bonds_cut": {"Mo–Mo": 5}, "atoms_tried": 3, "largest_move_of_the_rest_Å": 0.06, "doubts": ["Some of these results are doubtful; see the notes after them."], "notes_on_the_results": {"doubts": ["It's magnetic in r²SCAN+rVV10 (1.6 μB over all atoms) but hardly or not at all in RPBE, so that may be r²SCAN's known excess of magnetism.", "In r²SCAN+rVV10 the program warned of: unconfirmed state.", "In RPBE the program warned of: unconfirmed state.", "In rev-vdW-DF2 the program warned of: unconfirmed state."]}}]}, "the_modified_layer": {"about": "All in r²SCAN+rVV10, as means over each group. For the surface's own atoms, two numbers are the values before and after the modification. Bonds are judged by distance. A back bond joins two of the starting surface's atoms, other than H and terminal groups, and counts as broken once it's 25% longer or another atom has gone into it. ICOHP (more negative for a stronger covalent bond, and not a bond energy) and the bond order ICOBI come from our DFT code's own, still provisional projection, and compare only between bonds of the same elements. Bader's charges are left out where their basins are in doubt. Löwdin's depend on the projection, and show only trends.", "added_atoms": [{"atoms": "2 Br, bonded to 2 Mo", "height_over_those_Å": 2.17, "Bader_charge_e": -0.56, "Löwdin_charge_e": -0.27, "Br–Mo": {"length_Å": 2.6, "ICOHP_eV": -2.55, "ICOBI": 0.41}}], "lowest_and_highest_added_atom_over_the_starting_top_Å": [2.26, 2.26], "mean_distance_to_the_nearest_like_added_atom_Å": {"Br": 5.45}, "the_surface's_atoms": [{"atoms": "4 Mo, bonded to 1 Br of the added atoms", "rise_Å": 0.09, "Bader_charge_e": [-0.16, 0.11], "change_of_Löwdin_charge_e": 0.12, "back_bonds_an_atom": {"before": 5.0, "kept": 5.0}, "kept_back_bonds": {"to": "Mo", "length_Å": [2.644, 2.671], "ICOHP_eV": [-2.58, -2.43], "ICOBI": [0.743, 0.692]}}], "broken_back_bonds_in_the_cell": 0, "the_cell's_net_and_summed_absolute_moments_μB": {"before": [0.0, 1.5], "after": [-0.0, 1.1], "note": "1.1 of that last sum lies on the held atoms at the slab's back, and not in the modified layer."}}, "levels_eV": {"work_function_before_and_after": {"r²SCAN+rVV10": [4.2, 4.47], "RPBE": [3.93, 4.24], "rev-vdW-DF2": [4.35, 4.59]}, "its_change": {"r²SCAN+rVV10": 0.27, "RPBE": 0.31, "rev-vdW-DF2": 0.24}}, "other_structures": {"others_that_r²SCAN+rVV10_relaxed_to_within_0.01_to_0.2_eV_a_cell": 3}, "structure": {"about": "Relaxed in r²SCAN+rVV10, in Cartesian Å, and without its 32 deepest atoms.", "cell": [[10.891, 0.0, 0.0], [0.0, 8.893, 0.0], [0.0, 0.0, 28.0]], "added": ["Br 2.29 4.42 13.04", "Br 7.73 4.41 13.04"], "others": ["Mo 6.30 4.45 10.89", "Mo 0.85 4.45 10.89", "Mo 3.71 4.45 10.85", "Mo 9.15 4.45 10.85", "Mo 3.60 0.00 10.77", "Mo 9.05 0.00 10.77", "Mo 6.33 0.00 10.76", "Mo 0.88 0.00 10.76", "Mo 9.98 6.65 9.71", "Mo 4.54 6.65 9.71", "Mo 4.54 2.25 9.71", "Mo 9.98 2.25 9.71", "Mo 7.24 6.65 9.70", "Mo 1.79 6.65 9.70", "Mo 1.79 2.25 9.70", "Mo 7.24 2.25 9.70", "Mo 8.22 4.45 8.43", "Mo 2.77 4.45 8.43", "Mo 8.24 8.89 8.41", "Mo 2.80 8.89 8.41", "Mo 0.07 8.89 8.41", "Mo 5.51 8.89 8.41", "Mo 5.48 4.45 8.37", "Mo 0.03 4.45 8.37", "Mo 6.38 6.67 7.16", "Mo 0.93 6.67 7.16", "Mo 0.93 2.23 7.16", "Mo 6.38 2.23 7.16", "Mo 9.10 6.67 7.16", "Mo 3.65 6.67 7.16", "Mo 9.10 2.22 7.16", "Mo 3.65 2.22 7.16"]}, "notes_on_the_results": {"doubts": ["It's magnetic in r²SCAN+rVV10 (1.1 μB over all atoms) but hardly or not at all in RPBE, so that may be r²SCAN's known excess of magnetism.", "In r²SCAN+rVV10 the program warned of: unconfirmed state.", "In RPBE the program warned of: unconfirmed state.", "In rev-vdW-DF2 the program warned of: unconfirmed state.", "Of the starting surface: It's magnetic in r²SCAN+rVV10 (1.5 μB over all atoms) but hardly or not at all in RPBE, so that may be r²SCAN's known excess of magnetism."]}, "run_times": ["r²SCAN+rVV10 relaxation of the starting surface in our DFT code, with other functionals' single points (64 atoms): 2,673 s on 32 vCPUs (AMD EPYC).", "r²SCAN+rVV10 relaxations of a gas in our DFT code, with other functionals' single points, 5 runs (1 to 2 atoms): 29 to 924 s each on 8 vCPUs (AMD EPYC).", "relaxations with the treatment undone, on the learned potential PET-MAD-S (1.6): 40 s on 32 vCPUs (AMD EPYC 9755).", "r²SCAN+rVV10 relaxations of the surfaces that products leave behind, in our DFT code, with other functionals' single points, 2 runs (63 to 65 atoms): 2,198 to 9,233 s each on 32 vCPUs (AMD EPYC, Intel Xeon).", "basin hopping on the learned potentials PET-MAD-XS and PET-MAD-S (1.6), 2 runs (66 atoms): 546 to 636 s each on 16 vCPUs (AMD EPYC, Intel Xeon).", "r²SCAN+rVV10 relaxations of a coverage's candidates in our DFT code, with other functionals' single points, 3 runs (66 atoms): 3,627 to 30,028 s each on 32 vCPUs (AMD EPYC, Intel Xeon).", "relaxations with a learned potential, and not DFT, 2 runs (66 atoms): 1 s each on one shared H100."]}